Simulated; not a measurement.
{"formula": "La4Co4Ga", "space_group": "C2/m", "property": "orbital make-up of the electronic states", "method": {"name": "r²SCAN, with Löwdin's projections of the states", "program": "our DFT code", "known_error": "In our tests on 61 crystals, our DFT code and VASP agreed within 0.05 eV on a centre and 1 point on a share nine times in ten, but another choice of orbitals often changes a share by 10 to 60% of itself, and typically moves a centre by 0.1 eV, or by 0.3 for an early metal's d and 0.7 for a metal's p."}, "notes": ["Our DFT code projects the states on free atoms' orbitals, made orthogonal by Löwdin's method, and our own script averages over energy, so counts and shares are approximate.", "A shell's centre is the mean energy of the middle 80% of its filled states, over all its element's atoms, and its marks are the means around their 10% and 90% points. Its count includes its share of the bonds, so a formally empty shell has one too.", "Energies are from the Fermi level, and states are counted down to −12 eV, or −17 for La 5d, Ga 4s and Ga 4p. A shell may have gaps between its marks, so its centre is a mean and needn't be a level. Weight in a distant band can pull a mark far out, and the centre too.", "Densities of states are of both spins, and are converged to about 5%, except beside narrow peaks and in dips. Those at the Fermi level are averaged over about 0.1 eV, so beside a steep edge they take in its tail.", "The rest of the states lies in shells that aren't named, such as most elements' outer s, or in no orbital, as between the atoms. Most metals' empty p shells aren't projected on, so their neighbours' counts and shares take in part of that weight.", "The d shell of La is wide enough to take in part of the neighbours' states, so its weight in the filled states and at the Fermi level can be too high.", "The f shell of La is empty in the free atom, so its count is mixed in from other states, and its weight in the filled states and at the Fermi level depends much on the projection.", "The remaining notes are on the crystal's structure and ground state.", "r²SCAN puts the magnetic metals Cr, Fe and Co too low in energy beside many of their compounds, so one that has been made can seem unstable, most of all where that element is among its competing phases.", "r²SCAN can give a metal moments that are too large, or that the real one lacks, and can choose the wrong order."], "structure": {"cell": {"a": 10.799, "b": 4.332, "c": 9.019, "beta": 109.19}, "sites": [["La", "4i", 0.1187, 0, 0.3799], ["La", "4i", 0.2244, 0, 0.8351], ["Co", "4i", 0.441, 0, 0.3664], ["Co", "4i", 0.4741, 0, 0.1242], ["Ga", "2a", 0, 0, 0]], "relaxed_in": "r²SCAN", "starting_structure": "a guess, made by putting other elements into another crystal's structure, and relaxing or resizing it with learned potentials"}, "values": {"filled_shells": {"La 5d": {"electrons_per_atom": 2.3, "centre_eV": -1.81, "lower_mark_eV": -4.2, "upper_mark_eV": -0.3}, "La 4f": {"electrons_per_atom": 0.2, "centre_eV": -1.32, "lower_mark_eV": -3.0, "upper_mark_eV": -0.2}, "Co 3d": {"electrons_per_atom": 7.8, "centre_eV": -2.06, "lower_mark_eV": -3.4, "upper_mark_eV": -0.7}, "Ga 4s": {"electrons_per_atom": 1.2, "centre_eV": -6.71, "lower_mark_eV": -7.5, "upper_mark_eV": -3.1}, "Ga 4p": {"electrons_per_atom": 2.3, "centre_eV": -2.31, "lower_mark_eV": -4.4, "upper_mark_eV": -0.5}}, "states_at_the_fermi_level_per_eV_per_atom": 0.72, "mean_states_per_eV_per_atom_in_ranges_from_the_fermi_level": {"−1.5 to 0 eV": 1.16, "−0.3 to 0 eV": 0.8, "0 to 0.3 eV": 0.69, "0 to 1.5 eV": 1.16}, "shares_at_the_fermi_level_percent": {"La 5d": 42, "Co 3d": 31, "Ga 4p": 6, "La 4f": 5, "Ga 4s": 1, "the rest": 14}, "states_at_the_fermi_level_per_eV_per_atom_of_its_element": {"La 5d": 0.69, "La 4f": 0.085, "Co 3d": 0.51, "Ga 4s": 0.035, "Ga 4p": 0.42}}, "ground_state": {"method": "r²SCAN", "program": "our DFT code", "energy_above_hull_meV_per_atom": 87, "magnetic_order": "antiferromagnetic"}, "notes_on_the_results": {"notes": ["Within 1.5 eV of the Fermi level the density of states, per eV and atom and averaged over about 0.1 eV, is highest (1.73) at +1.10 eV. Within 1.5 eV of the Fermi level it is lowest (0.67) at +0.10 eV."]}, "run_times": {"this_property": ["Our DFT code, r²SCAN single point with density of states (18 atoms, 128 k-points, 840-point k-mesh for the density of states, spin-polarised): 6.2 min on 16 vCPUs (Intel Xeon)."]}}